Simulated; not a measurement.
{"formula": "HfNTe", "space_group": "Pmmn", "property": "optical response and colour of a metal", "method": {"name": "r²SCAN+rVV10", "program": "dft", "known_error": "In our tests on 21 metals, its reflectance near 633 nm missed the measured one by 4 percentage points in the median, but by 19 to 28 in copper, TiN and AuAl₂, and in an earlier test by 38 in VN."}, "notes": ["The spectrum is that of independent particles, without local fields or spin–orbit coupling. The free electrons' damping isn't calculated, but taken as 0.1 eV. The transitions between bands are smeared by 0.1 eV, and their lifetimes, which would smooth peaks and dips, are left out.", "Local fields would change ε most for light polarised perpendicular to its layers.", "The lowest plasmon is taken as the first energy at which ε₁ rises through zero with an ε₂ under 2, or under 5 if that zero is sharp. The strongest peak of energy loss can lie far higher."], "values": {"unscreened_plasma_energy_of_free_electrons_eV": 4.79, "least_unscreened_plasma_energy_over_polarisations_eV": 0.3, "polarisation_of_plasmon_and_onset": "along a", "lowest_plasmon_eV": 2.68, "interband_onset_eV": null, "width_of_clear_window_above_plasmon_eV": 0.28, "reflectance_percent": {"450 nm": 16, "550 nm": 39, "633 nm": 39, "650 nm": 39}, "permittivity_at_633_nm": {"ε1": 0.46, "ε2": 0.74}, "dip_in_reflectance": {"wavelength_nm": 450, "reflectance_percent": 16}, "interband_ε2": {"0.5 eV": 0.76, "0.75 eV": 0.7, "1 eV": 1.2, "1.25 eV": 1.3, "1.5 eV": 0.88, "2 eV": 0.42, "3 eV": 1.0, "5 eV": 7.0}, "colour_CIELAB": {"L*": 68, "a*": -8, "b*": 27, "C*": 28}, "sunlight_absorbed_by_an_opaque_piece_percent": 54, "daylight_through_a_10_nm_film_percent": 76, "width_of_hyperbolic_range_eV": 2.14, "absorption_of_a_small_sphere_in_water_um2_per_um3": {"400 to 700 nm": 18, "700 to 1350 nm": 11}, "mean_interband_ε2_from_800_to_2500_nm": 0.98}, "structure": {"origin_choice": 2, "cell": {"a": 3.395, "b": 4.097, "c": 10.091}, "sites": [["Hf", "2a", 0.25, 0.25, 0.0878], ["N", "2b", 0.25, 0.75, 0.0327], ["Te", "2b", 0.25, 0.75, 0.6654]], "relaxed_in": "r²SCAN+rVV10", "starting_structure": "a calculated one from the Alexandria database"}, "ground_state": {"method": "r²SCAN+rVV10", "program": "dft", "energy_above_hull_meV_per_atom": 90, "magnetic_order": "none"}, "notes_on_the_results": {"notes": ["A reflectance is a flat surface's at normal incidence, and the colour is that of its mirror reflection in daylight. They and ε are means over polarisations. The film is free-standing, and the sunlight is AM1.5G. The sphere is far smaller than the wavelength, and a value for a range is a mean over photon energy. The dip is the lowest clear local minimum from 390 to 750 nm, and its place is only rough.", "The crystal is so anisotropic that the film is calculated from the whole tensor of ε, and not from its mean. The film's value is the daylight that passes through flat grains which are much wider than the wavelength, averaged over all their orientations, for unpolarised light that falls face on. A single crystal 10 nm thick would pass 57 to 88%, depending on its orientation. A film whose grains are far smaller than its thickness would pass 71%, by Bruggeman's effective medium. We haven't tested either model of the grains against a measured film, and grains of a size between them can give a value outside both.", "The free electrons' plasma energy is 4.79 eV (7.3 along a, 3.9 along b and 0.3 along c). The plasmon is given for light polarised along a, where the crystal conducts best. With the transitions between bands, the lowest plasmon lies at 2.68 eV, where that polarisation's ε₁ rises through zero and ε₂, with the free electrons' part, is 0.80. By axis, the lowest plasmons are: 2.68 eV along a, 1.66 eV along b and none under 8 eV along c.", "Up to 8 eV, the mean ε₂ of the transitions between bands has local peaks of 1.4 at 1.2 eV, 11 at 4.4 eV and 6.6 at 7.5 eV. For light polarised along a, the ε₂ of the transitions between bands is already over 1 at 0.3 eV, the lowest energy that is looked at, so no onset is given. But it falls under 1 higher up. Counting only energies below 5 eV, it stays there longest from 1.65 eV, and that stretch ends at 2.95 eV. It stays under 1 from the plasmon up to 2.95 eV, which is a clear window of 0.28 eV.", "At 633 nm, by axis, ε is −8.3 + 1.3i along a, 1.8 + 0.78i along b and 7.9 + 0.16i along c. Depending on the polarisation, it reflects 91% along a, 4% along b and 22% along c, a contrast of 87 points.", "Between 0.5 and 5 eV, a small sphere of it in water absorbs with its most prominent peak at 2.32 eV, where its cross-section for each volume is 98 μm² per μm³ and ε is −3.5 + 0.85i for the polarisation that absorbs most. The sphere's plasmon needs ε₁ near −3.5 and a small ε₂.", "From 0.45 eV to 2.59 eV the crystal is hyperbolic: ε₁ is negative for one polarisation and positive for another, and in both larger in size than ε₂. The loss matters least at 0.92 eV, where ε is −57 + 7.9i along a, −11 + 3.4i along b and 6.4 + 0.32i along c. Its lower end is set by the positive ε₁, and just beyond it ε is 2.0 + 2.2i along c. Its upper end is set by the negative ε₁, and just beyond it ε is −0.69 + 0.78i along a."]}, "run_times": {"this_property": ["r²SCAN+rVV10 single point with independent-particle optics (6 atoms, 432 k-points, 216-point k-mesh for the optics, 98 bands, k·p interpolation between the k-points): 46 s on 4 vCPUs (AMD EPYC)."]}}